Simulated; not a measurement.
{"material": "amorphous TiO₂", "defect": "Ti vacancy", "method": "These results are calculated by density functional theory, in the hybrid HSE06 unless a key names another functional. The film is modelled by 6 periodic cells, with no surface, which were chosen from 8 for a low energy and a wide gap. First the learned potential PET-MAD-S 1.6 quenched them from the melt at about 50 K/ps, with springs to keep hot anions from pairing. r²SCAN then aged each by keeping whichever of over 100 local disturbances lowered it, and r²SCAN+rVV10 relaxed it to zero stress. Plain r²SCAN then relaxed its atoms once more. Each site is a random Ti atom of a cell. The film only relaxes about the defect, and isn't melted or annealed with it. The search can move the defect by a bond or more, and to another place at each charge. Our plane-wave PAW DFT code relaxed each charge at fixed volume and spin, first in r²SCAN (500 eV) from distorted starts and from the neighbouring charges' structures, and then in HSE06 (450 eV) from the best of those, at Γ. Spin–orbit coupling and zero-point motion are left out. Charged cells have Kumagai and Oba's correction, and vertical levels that of Gake et al., both in our own code, with the film's dielectric constants from perturbation theory in r²SCAN, at Γ in one to three of its cells.", "known_error": "In our tests, mostly on vacancies, H and main-group guests in oxides and nitrides, a site's thermodynamic level in HSE06 moved by 0.05 eV in VASP at the same structures (root mean square), by 0.2 in a cell four times as large, and by 0.2 with 60% more starts, which moved a mean of six sites by 0.1. Most hardly moved, and a few by 1 eV or more. Those starts moved HSE06's vertical levels by 0.4 eV, and formation energies in both HSE06 and r²SCAN by 0.2, apart from two sites in Si₃N₄. Where we compared them, HSE06's gaps of such cells lay from about 1.5 eV under measured ones (SiO₂ and AlN) to about 1 over (Nb₂O₅), so whether a level near an edge is in a real film's gap isn't settled.", "check_against_measurements": "In HSE06, eleven vertical levels in amorphous oxides were 0.9 eV from measured absorption, photoemission and detrapping energies (root mean square), which misses our bar of 0.6, though an absorption also has the attraction that these leave out. The error in a change was 1.2 eV, against 2.1 for predicting none. HSE06's thermodynamic levels in two silicate glasses failed against redox potentials in melts: under 80% of pairs were in order, and changes were worse than predicting none. A melt compensates each charge and these cells don't, and the errors follow the defect's charge, by about 1 eV for each unit.", "definitions": "A level is the Fermi level at which two relaxed charges are equal in energy, whatever barrier lies between them. A vertical level keeps the atoms of its first charge, and has no attraction between electron and hole. Each method's edges are its own highest filled and lowest empty levels of the same cell with nothing added. They can be tail states, and they and the film's own traps can lie on the miscoordinated atoms that a fast quench leaves. U is the level at which a charge gains an electron less that at which it loses one. It is given only at sites where every carrier is on or beside the defect, so its mean needn't be the difference of the mean levels. A carrier counts as spread if under about half of it lies in a sphere of 15 atoms' volume. So small a cell can't hold a shallow, hydrogen-like state. A state with no unpaired electron is spin-restricted. Each method has its own state of each charge, which is the lowest that it found, except that one with a spread carrier has to be 0.7 eV lower to count, and one with a carrier trapped elsewhere 0.5 eV. Charges that weren't tried can be lower, as the film itself can trap further carriers. A bond is any contact within 0.45 Å of the covalent radii's sum that no third atom bridges at over 80°. Formation energies have the Fermi level at the method's own valence edge, and exchange atoms with ω-Ti. They leave out what the glass itself gained, where undoing the defect shows a gain. An atom's spin or share is that in its Voronoi cell.", "charges_tried": ["−2", "−3", "−4"], "site": "3 of 6", "place_angstrom": [6.88, 0.27, 3.06], "bonds_of_the_Ti_that_was_there_in_r2scan": "O at 1.78, O at 2.04, O at 2.04, O at 2.04, O at 2.07, O at 2.08, O at 2.48 Å", "the_host_cells_atoms_by_number_of_bonds_in_r2scan": {"O": {"2": 15, "3": 51, "4": 6}, "Ti": {"5": 11, "6": 23, "7": 2}}, "structure_before_relaxing_made_from_the_r2scan_host": {"lattice_angstrom": [[10.487, 0.106, 0.014], [0.114, 10.981, 0.241], [0.017, 0.239, 10.713]], "positions_angstrom": {"O1": [6.76, 10.45, 10.22], "O2": [5.53, 4.83, 2.28], "O3": [4.77, 5.55, 10.15], "O4": [4.25, 8.07, 8.54], "O5": [6.57, 1.28, 1.33], "O6": [2.35, 3.66, 6.35], "O7": [2.44, 10.53, 4.53], "O8": [7.01, 5.62, 9.1], "O9": [0.89, 9.74, 0.11], "O10": [2.96, 9.18, 2.09], "O11": [5.14, 6.14, 7.32], "O12": [2.54, 11.28, 7.85], "O13": [1.26, 11.02, 2.43], "O14": [10.51, 5.24, 1.99], "O15": [5.25, 8.4, 5.93], "O16": [8.03, 5.24, 6.68], "O17": [10.33, 3.77, 10.89], "O18": [1.51, 1.32, -0.18], "O19": [10.34, 4.93, 7.31], "O20": [3.52, 6.74, 1.22], "O21": [10.3, 7.32, 6.8], "O22": [0.78, 2.41, 7.95], "O23": [7.03, 9.34, 4.1], "O24": [3.74, 6.77, 4.85], "O25": [6.07, 3.58, 7.82], "O26": [4.7, 3.18, 0.64], "O27": [0.74, 2.7, 3.22], "O28": [9.84, 6.08, 9.46], "O29": [2.83, 9.12, 6.83], "O30": [0.33, 7.08, 0.6], "O31": [8.21, 10.33, 1.95], "O32": [8.21, 3.77, 2.57], "O33": [4.35, 1.87, 6.59], "O34": [9.52, 1.55, 1.7], "O35": [2.28, 6.34, 6.64], "O36": [9.49, 0.78, 10.05], "O37": [1.32, 7.17, 3.48], "O38": [3.7, 0.89, 0.93], "O39": [1.83, 5.41, 9.43], "O40": [3.73, 10.24, 10.18], "O41": [3.15, 4.97, 3.31], "O42": [10.23, 10.97, 6.58], "O43": [1.46, 1.49, 5.5], "O44": [0.58, 9.13, 5.17], "O45": [6.75, 1.93, 5.93], "O46": [3.51, 2.12, 3.72], "O47": [2.32, 4.02, 0.86], "O48": [6.95, 8.31, 8.52], "O49": [8.75, 9.08, 10.48], "O50": [0.47, 4.95, 4.96], "O51": [6.54, 6.06, 4.81], "O52": [5.69, 9.83, 1.75], "O53": [7.14, 3.56, 0.11], "O54": [5.52, 7.39, 3.0], "O55": [8.14, 7.61, 2.1], "O56": [1.34, 7.93, 8.83], "O57": [5.59, 1.83, 9.49], "O58": [9.43, 2.62, 5.8], "O59": [5.1, 4.12, 5.14], "O60": [5.49, 11.17, 4.68], "O61": [5.88, 7.73, 0.26], "O62": [5.42, 10.62, 7.65], "O63": [3.34, 3.02, 9.01], "O64": [6.24, 2.22, 3.41], "O65": [7.73, 0.83, 7.91], "O66": [9.6, 9.26, 8.29], "O67": [8.37, 7.79, 5.57], "O68": [8.86, 3.25, 8.81], "O69": [8.22, 0.63, 4.18], "O70": [10.38, 9.05, 2.5], "O71": [9.11, 6.4, 3.88], "O72": [7.87, 10.01, 6.6], "Ti73": [10.1, 7.09, 2.41], "Ti74": [0.61, 5.41, 10.81], "Ti75": [2.98, 2.71, 10.76], "Ti76": [8.49, 1.1, 5.98], "Ti77": [5.48, 0.38, 0.22], "Ti78": [4.95, 5.67, 3.89], "Ti79": [7.42, 7.51, 3.91], "Ti80": [9.43, 6.11, 5.74], "Ti81": [3.8, 7.49, 6.71], "Ti82": [4.58, 8.16, 1.65], "Ti83": [1.9, 1.37, 3.67], "Ti84": [1.07, 6.27, 8.04], "Ti85": [3.83, 9.94, 8.34], "Ti86": [7.85, 9.9, 8.75], "Ti87": [0.51, 3.39, 6.18], "Ti88": [2.47, 10.56, 0.81], "Ti89": [1.44, 9.22, 3.44], "Ti90": [6.04, 1.59, 7.64], "Ti91": [1.59, 10.61, 6.23], "Ti92": [5.01, 2.14, 4.78], "Ti93": [0.11, 8.61, 9.93], "Ti94": [6.15, 4.94, 6.49], "Ti95": [5.8, 7.1, 9.22], "Ti96": [2.7, 2.28, 7.46], "Ti97": [3.92, 4.97, 1.14], "Ti98": [9.79, -0.08, 1.13], "Ti99": [6.17, 9.84, 5.77], "Ti100": [9.58, 9.05, 6.4], "Ti101": [9.91, 3.35, 2.09], "Ti102": [5.78, 3.96, 9.72], "Ti103": [6.61, 3.27, 1.87], "Ti104": [2.11, 5.84, 4.5], "Ti105": [8.69, 4.97, 8.52], "Ti106": [7.34, 8.94, 0.95], "Ti107": [10.29, 2.3, 9.58]}}, "gap_in_hse06_ev": 4.27, "gap_in_r2scan_ev": 3.01, "levels": [{"charges": "−2/−3", "above_valence_edge_in_hse06_ev": 2.25, "below_conduction_edge_in_hse06_ev": 2.02, "above_valence_edge_in_r2scan_ev": 1.42}, {"charges": "−3/−4", "above_valence_edge_in_hse06_ev": 1.58, "below_conduction_edge_in_hse06_ev": 2.69, "above_valence_edge_in_r2scan_ev": 0.78}, {"charges": "−2/−4", "above_valence_edge_in_hse06_ev": 1.91, "below_conduction_edge_in_hse06_ev": 2.35, "above_valence_edge_in_r2scan_ev": 1.1}], "vertical_levels": [{"from_charge": "−3", "to_charge": "−4", "above_valence_edge_in_hse06_ev": 3.6, "below_conduction_edge_in_hse06_ev": 0.67}], "u_by_charge_in_hse06_ev": {"−3": -0.67}, "states_in_hse06": [{"charge": "−2", "unpaired_electrons": 0, "carriers": "on or beside the defect", "lowest_of_the_charges_tried_at_fermi_levels": "below 1.91 eV", "formation_energy_in_r2scan_ev": 13.93, "correction_included_in_hse06_ev": 0.58, "new_bonds_between_anions": ["O58–O69 at 1.42 Å"], "other_minima": [{"uncorrected_energy_over_this_in_hse06_ev": 0.2, "unpaired_electrons": 0}, {"uncorrected_energy_over_this_in_hse06_ev": 0.97, "unpaired_electrons": 2, "carriers": "some trapped elsewhere in the film"}], "unpaired_electrons_tried_in_either_method": [0, 2], "starts": {"HSE06": 3, "r²SCAN": 27}, "largest_force_ev_per_angstrom": 0.039, "relaxed_positions_of_atoms_that_moved_over_0.15_angstrom": {"O1": [6.94, 10.58, 10.64], "O2": [5.46, 4.94, 1.97], "O3": [4.87, 5.45, 9.91], "O4": [4.29, 8.01, 8.39], "O5": [6.47, 1.47, 1.64], "O8": [7.39, 5.94, 9.12], "O9": [0.73, 9.73, 0.2], "O11": [5.45, 6.32, 7.22], "O12": [2.35, 11.21, 7.93], "O14": [10.53, 5.18, 1.82], "O15": [5.44, 8.7, 5.69], "O16": [8.17, 5.25, 6.73], "O17": [10.15, 4.4, 10.08], "O19": [10.49, 5.12, 7.42], "O21": [10.32, 7.45, 6.71], "O23": [7.28, 9.12, 3.47], "O24": [4.03, 6.62, 4.85], "O26": [4.6, 3.1, 0.54], "O28": [10.1, 6.71, 9.31], "O29": [2.99, 9.2, 6.66], "O30": [0.49, 7.15, 0.67], "O31": [8.7, 10.62, 1.85], "O34": [9.8, 2.18, 0.92], "O35": [2.4, 6.56, 6.56], "O36": [9.46, 0.83, 9.79], "O37": [1.47, 7.17, 3.63], "O38": [3.66, 0.77, 0.84], "O39": [2.03, 5.82, 9.36], "O40": [3.42, 9.83, 10.28], "O41": [3.16, 4.83, 3.48], "O42": [10.2, 11.0, 6.84], "O44": [0.49, 9.25, 5.25], "O46": [3.44, 2.0, 3.82], "O47": [2.25, 4.02, 0.61], "O48": [6.84, 8.58, 8.49], "O49": [8.72, 9.01, 10.62], "O51": [6.63, 5.78, 4.66], "O54": [5.6, 7.29, 2.88], "O55": [8.28, 7.45, 2.01], "O56": [1.38, 8.38, 8.7], "O57": [5.74, 1.77, 9.6], "O59": [4.94, 4.15, 5.52], "O60": [5.59, 11.38, 4.54], "O61": [5.75, 7.63, 0.13], "O62": [5.07, 10.79, 8.2], "O63": [3.28, 2.74, 8.97], "O64": [5.75, 3.23, 3.56], "O65": [7.53, 0.52, 7.91], "O66": [9.39, 9.22, 8.29], "O68": [8.7, 3.25, 8.53], "O69": [9.12, 1.76, 4.65], "O70": [10.36, 8.85, 2.72], "O72": [8.04, 10.36, 5.79], "Ti74": [0.78, 5.63, 10.67], "Ti75": [2.87, 2.58, 10.72], "Ti76": [8.49, 1.08, 6.29], "Ti77": [5.54, 0.49, 0.55], "Ti78": [4.99, 5.17, 3.83], "Ti79": [7.47, 7.24, 3.78], "Ti81": [4.12, 7.65, 6.47], "Ti84": [1.24, 6.69, 7.99], "Ti85": [3.63, 9.79, 8.43], "Ti86": [7.82, 9.88, 9.15], "Ti87": [0.57, 3.56, 6.32], "Ti88": [2.43, 10.37, 0.84], "Ti90": [5.85, 1.47, 7.72], "Ti93": [-0.04, 8.52, 9.89], "Ti96": [2.6, 2.09, 7.43], "Ti97": [3.95, 5.02, 0.79], "Ti98": [10.05, 0.3, 0.81], "Ti99": [6.47, 9.9, 4.9], "Ti101": [9.94, 3.48, 2.2], "Ti102": [5.78, 3.74, 9.75], "Ti104": [2.27, 5.88, 4.64], "Ti105": [8.92, 5.12, 8.67], "Ti106": [7.58, 9.28, 1.46], "Ti107": [10.03, 2.52, 9.48]}}, {"charge": "−3", "unpaired_electrons": 1, "carriers": "on or beside the defect", "formation_energy_in_r2scan_ev": 15.34, "correction_included_in_hse06_ev": 0.95, "atoms_with_most_spin": [{"atom": "O69", "spin": 0.91, "from_where_the_vacancy_was_made_angstrom": 2.3, "bonds": "Ti at 1.83 Å"}], "other_minima": [{"uncorrected_energy_over_this_in_hse06_ev": 0.52, "unpaired_electrons": 1}, {"uncorrected_energy_over_this_in_hse06_ev": 1.45, "unpaired_electrons": 1, "carriers": "some trapped elsewhere in the film"}], "unpaired_electrons_tried_in_either_method": [1], "starts": {"HSE06": 4, "r²SCAN": 18}, "largest_force_ev_per_angstrom": 0.033, "relaxed_positions_of_atoms_that_moved_over_0.15_angstrom": {"O1": [6.95, 10.58, 10.59], "O2": [5.45, 4.95, 1.96], "O3": [4.89, 5.46, 9.88], "O4": [4.31, 8.02, 8.38], "O5": [6.49, 1.47, 1.61], "O8": [7.4, 5.97, 9.14], "O9": [0.74, 9.72, 0.2], "O11": [5.46, 6.31, 7.21], "O12": [2.37, 11.18, 7.92], "O14": [10.57, 5.16, 1.84], "O15": [5.44, 8.66, 5.65], "O17": [10.17, 4.42, 10.12], "O19": [10.48, 5.13, 7.48], "O23": [7.29, 9.1, 3.44], "O24": [4.01, 6.6, 4.84], "O26": [4.63, 3.1, 0.51], "O27": [0.59, 2.59, 3.29], "O28": [10.1, 6.73, 9.33], "O29": [3.03, 9.19, 6.65], "O30": [0.5, 7.15, 0.68], "O31": [8.68, 10.58, 1.8], "O32": [8.21, 3.65, 2.67], "O34": [9.81, 2.16, 0.92], "O35": [2.39, 6.56, 6.57], "O36": [9.47, 0.82, 9.78], "O37": [1.47, 7.14, 3.6], "O38": [3.7, 0.76, 0.79], "O39": [2.04, 5.83, 9.36], "O40": [3.42, 9.82, 10.27], "O41": [3.12, 4.81, 3.49], "O46": [3.41, 1.98, 3.77], "O47": [2.28, 4.02, 0.6], "O48": [6.86, 8.61, 8.47], "O50": [0.52, 5.03, 5.09], "O51": [6.61, 5.76, 4.63], "O53": [7.13, 3.71, 0.13], "O54": [5.58, 7.31, 2.85], "O55": [8.28, 7.43, 1.98], "O56": [1.38, 8.39, 8.68], "O57": [5.79, 1.8, 9.58], "O59": [4.92, 4.14, 5.5], "O60": [5.56, 11.35, 4.54], "O61": [5.78, 7.65, 0.12], "O62": [5.1, 10.81, 8.2], "O63": [3.31, 2.73, 8.96], "O64": [5.71, 3.21, 3.53], "O65": [7.56, 0.59, 7.82], "O66": [9.42, 9.26, 8.27], "O67": [8.3, 7.78, 5.43], "O68": [8.67, 3.29, 8.63], "O69": [8.74, 1.01, 4.2], "O70": [10.35, 8.84, 2.72], "O71": [9.17, 6.25, 3.85], "O72": [7.97, 10.25, 5.87], "Ti74": [0.81, 5.63, 10.68], "Ti75": [2.9, 2.57, 10.69], "Ti77": [5.57, 0.49, 0.51], "Ti78": [4.96, 5.15, 3.83], "Ti79": [7.47, 7.22, 3.74], "Ti81": [4.12, 7.63, 6.47], "Ti84": [1.22, 6.7, 7.99], "Ti85": [3.66, 9.82, 8.41], "Ti86": [7.84, 9.95, 9.07], "Ti87": [0.47, 3.57, 6.39], "Ti88": [2.44, 10.37, 0.83], "Ti90": [5.92, 1.49, 7.68], "Ti93": [-0.05, 8.52, 9.88], "Ti95": [5.92, 7.2, 9.16], "Ti96": [2.6, 2.1, 7.38], "Ti97": [3.98, 5.02, 0.75], "Ti98": [10.04, 0.28, 0.82], "Ti99": [6.47, 9.87, 4.88], "Ti101": [9.93, 3.47, 2.19], "Ti102": [5.81, 3.75, 9.74], "Ti104": [2.24, 5.86, 4.65], "Ti105": [8.92, 5.14, 8.7], "Ti106": [7.57, 9.24, 1.4], "Ti107": [10.03, 2.52, 9.51]}}, {"charge": "−4", "unpaired_electrons": 0, "lowest_of_the_charges_tried_at_fermi_levels": "above 1.91 eV", "formation_energy_in_r2scan_ev": 16.12, "correction_included_in_hse06_ev": 1.32, "unpaired_electrons_tried_in_either_method": [0, 2], "starts": {"HSE06": 2, "r²SCAN": 12}, "largest_force_ev_per_angstrom": 0.029, "relaxed_positions_of_atoms_that_moved_over_0.15_angstrom": {"O1": [7.0, 10.61, 10.55], "O2": [5.42, 4.96, 2.01], "O3": [4.91, 5.5, 9.9], "O4": [4.39, 8.09, 8.35], "O5": [6.49, 1.48, 1.63], "O6": [2.22, 3.57, 6.38], "O8": [7.38, 5.93, 9.12], "O9": [0.78, 9.72, 0.21], "O11": [5.53, 6.38, 7.18], "O12": [2.33, 11.15, 7.92], "O14": [10.53, 5.14, 1.83], "O15": [5.6, 8.75, 5.59], "O17": [10.19, 4.4, 10.1], "O18": [1.47, 1.22, -0.07], "O19": [10.47, 5.1, 7.47], "O23": [7.36, 9.16, 3.44], "O24": [4.0, 6.7, 4.81], "O26": [4.65, 3.14, 0.5], "O27": [0.54, 2.56, 3.3], "O28": [10.11, 6.72, 9.36], "O29": [3.11, 9.22, 6.61], "O30": [0.53, 7.14, 0.7], "O31": [8.72, 10.62, 1.79], "O32": [8.19, 3.59, 2.75], "O34": [9.78, 2.17, 0.91], "O35": [2.37, 6.52, 6.56], "O36": [9.49, 0.81, 9.77], "O37": [1.43, 7.1, 3.58], "O38": [3.73, 0.76, 0.77], "O39": [2.05, 5.8, 9.37], "O40": [3.44, 9.81, 10.28], "O41": [3.11, 4.8, 3.58], "O43": [1.51, 1.35, 5.57], "O46": [3.38, 2.0, 3.73], "O47": [2.29, 4.03, 0.63], "O48": [6.95, 8.6, 8.55], "O51": [6.6, 5.8, 4.64], "O53": [7.17, 3.77, 0.23], "O54": [5.64, 7.37, 2.84], "O55": [8.28, 7.45, 1.97], "O56": [1.43, 8.36, 8.7], "O57": [5.82, 1.87, 9.61], "O59": [4.89, 4.21, 5.54], "O60": [5.48, 11.34, 4.6], "O61": [5.78, 7.67, 0.12], "O62": [5.1, 10.87, 8.26], "O63": [3.25, 2.71, 8.96], "O64": [5.68, 3.22, 3.58], "O65": [7.57, 0.75, 7.88], "O67": [8.38, 7.78, 5.38], "O68": [8.62, 3.32, 8.65], "O69": [8.04, 0.57, 4.34], "O70": [10.35, 8.84, 2.73], "O71": [9.14, 6.22, 3.82], "O72": [7.85, 10.02, 6.41], "Ti74": [0.82, 5.62, 10.68], "Ti75": [2.91, 2.58, 10.69], "Ti77": [5.61, 0.5, 0.49], "Ti78": [4.94, 5.17, 3.87], "Ti79": [7.47, 7.27, 3.74], "Ti81": [4.34, 7.78, 6.34], "Ti84": [1.26, 6.67, 7.97], "Ti85": [3.67, 9.83, 8.42], "Ti86": [7.91, 10.02, 9.02], "Ti87": [0.39, 3.52, 6.36], "Ti88": [2.47, 10.37, 0.85], "Ti90": [5.9, 1.56, 7.72], "Ti95": [5.93, 7.23, 9.15], "Ti96": [2.55, 2.09, 7.37], "Ti97": [3.97, 5.04, 0.76], "Ti98": [10.08, 0.29, 0.81], "Ti99": [6.77, 10.14, 4.86], "Ti101": [9.89, 3.45, 2.21], "Ti102": [5.89, 3.83, 9.78], "Ti104": [2.22, 5.87, 4.71], "Ti105": [8.94, 5.15, 8.7], "Ti106": [7.61, 9.27, 1.38], "Ti107": [9.99, 2.53, 9.49]}}]}